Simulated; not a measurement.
{"formula": "Y2V4Ga3C3", "space_group": "C2/c", "property": "electric field gradients and quadrupole couplings", "method": {"name": "r²SCAN", "program": "dft", "known_error": "In our tests on 74 crystals, none a known magnet or with a U, 83 quadrupole couplings lay typically 10% from the measured ones, but small ones can be far off, and in four salts with nearly degenerate d orbitals Fe's Mössbauer splittings were mostly 1.6 to 3 times too large."}, "notes": ["The gradients are for atoms at rest. Vzz is the tensor's principal value of largest size. A coupling is the size of eQVzz/h, for the isotope's tabulated quadrupole moment Q (Stone, IAEA, INDC(NDS)-0833, 2021). A site's number counts its element's sites in the structure's order.", "The gradients are those of the magnetic state, whose order, uneven filling of the orbitals or slight distortion can give a site a gradient or an asymmetry that the structure's symmetry forbids. Where it makes a site's atoms differ, the largest is given. An NQR line leaves out the hyperfine field of that order, which would split it."], "caution": "The crystal's structure or ground state is in some doubt; see the notes after the results.", "structure": {"cell": {"a": 9.345, "b": 5.381, "c": 13.649, "beta": 103.28}, "sites": [["Y", "8f", 0.0387, 0.0789, 0.8808], ["V", "8f", 0.1089, 0.4029, 0.0732], ["V", "8f", 0.2322, 0.4243, 0.4268], ["Ga", "4e", 0, 0.4262, 0.25], ["Ga", "8f", 0.2471, 0.1618, 0.252], ["C", "4c", 0.25, 0.25, 0], ["C", "8f", 0.0894, 0.2687, 0.5]], "relaxed_in": "r²SCAN", "starting_structure": "a calculated one from the Open Quantum Materials Database"}, "values": {"sites": {"Y": {"Vzz_1e21_V_per_m2": 3.47, "asymmetry": 0.65}, "V1": {"Vzz_1e21_V_per_m2": 3.91, "asymmetry": 0.6, "isotope": "51V", "quadrupole_coupling_size_MHz": 4.92, "highest_NQR_line_MHz": 1.01}, "V2": {"Vzz_1e21_V_per_m2": 4.03, "asymmetry": 0.48, "isotope": "51V", "quadrupole_coupling_size_MHz": 5.07, "highest_NQR_line_MHz": 1.06}, "Ga1": {"Vzz_1e21_V_per_m2": -8.31, "asymmetry": 0.49, "Vzz_axis": "at 89° to its shortest bond (to Ga)", "isotope": "69Ga", "quadrupole_coupling_size_MHz": 34.4, "highest_NQR_line_MHz": 17.9}, "Ga2": {"Vzz_1e21_V_per_m2": -9.3, "asymmetry": 0.37, "Vzz_axis": "at 88° to its shortest bond (to Ga)", "isotope": "69Ga", "quadrupole_coupling_size_MHz": 38.5, "highest_NQR_line_MHz": 19.7}, "C1": {"Vzz_1e21_V_per_m2": 1.37, "asymmetry": 0.19}, "C2": {"Vzz_1e21_V_per_m2": -0.64, "asymmetry": 0.52}}}, "ground_state": {"method": "r²SCAN", "program": "dft", "energy_above_hull_meV_per_atom": 53, "magnetic_order": "ferromagnetic", "kind_of_order_is_decided_in_this_method": false}, "notes_on_the_results": {"notes": ["By Löwdin's projections, Ga1's p orbital along the axis of Vzz holds 1.01 electrons, and the two across it 0.75 each on average; Ga2's p orbital along the axis of Vzz holds 1.02 electrons, and the two across it 0.75 each on average. These counts move charge from anions to cations, so they compare only between sites with like neighbours, and to about 0.03 electron. In our tests such counts followed large changes of a gradient, but not always those of about 10%.", "At Y, V1, V2, C1 and C2, a coarser mesh of k-points may change the gradient by up to a quarter, or by 0.04 × 10²¹ V/m² where it is small.", "The remaining notes are on the crystal's structure and ground state.", "The magnetic order is undecided, since the lowest states are too close to rank with confidence. DFT often gives a metal weak moments that the real one lacks, so this one's may not be real."]}, "run_times": {"this_property": ["r²SCAN single point with electric field gradients, 2 runs (24 atoms, spin-polarised): 3.4 min (288 k-points) and 7.7 min (576 k-points) on 16 vCPUs (Intel Xeon).", "r²SCAN single point (24 atoms, 288 k-points, spin-polarised): 3.6 min on 16 vCPUs (Intel Xeon).", "Together these used 3.9 vCPU-hours."]}}